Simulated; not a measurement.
{"formula": "CuHg2AlTe4", "space_group": "Pmn2_1", "property": "point defect", "of": {"defect": "N on Te's site", "site": ["Te", "2a", 0, 0.1446, 0.6475]}, "method": {"name": "DD-RSH-CAM supercell at one k-point, with the atoms held where r²SCAN+rVV10 left them after a search in PBEsol, and corrected for its size", "program": "VASP 6.6.1, with our DFT code for the band gap and the permittivities, and pydefect 0.10.1 for the correction", "known_error": "Four deep acceptors' levels were 0.4 to 1.2 eV deeper than measured."}, "notes": ["Those differ slightly, which adds to the error of any difference between the runs, and can by itself fail a check.", "Only the nearest neighbours are listed, so longer bonds may be left out.", "A shallow level's depth isn't the hybrid's own, since the model takes its mass and permittivity from the study in r²SCAN.", "The remaining notes are on the crystal's structure and ground state.", "The ground state's two gaps alone don't show whether spin–orbit coupling has inverted the bands.", "r²SCAN+rVV10 puts Cu's and Ag's filled d levels too high, so such a compound's gap is typically 0.6 to 1.1 eV too narrow, and can close.", "With spin–orbit coupling a gap in r²SCAN+rVV10 is usually too narrow, unless the bands are inverted, so it needn't be nearer the real one than the gap without."], "caution": "Some of these results are doubtful; see the notes after them.", "values": {"host_band_gap_eV": 1.32, "stable_charges": [0, -1], "transition_levels": [{"charges": "0/-1", "above_valence_band_eV": 0.03, "below_conduction_band_eV": 1.28, "kind": "shallow acceptor"}]}, "structure": {"cell": {"a": 8.758, "b": 7.67, "c": 7.291}, "sites": [["Cu", "2a", 0, 0.1577, 0], ["Hg", "4b", 0.2475, 0.3282, 0.4918], ["Al", "2a", 0, 0.8324, 0.4999], ["Te", "2a", 0, 0.1446, 0.6475], ["Te", "2a", 0, 0.8524, 0.1398], ["Te", "4b", 0.244, 0.3191, 0.1053]], "relaxed_in": "r²SCAN+rVV10", "starting_structure": "a calculated one from the Alexandria database"}, "ground_state": {"method": "r²SCAN+rVV10", "program": "our DFT code", "energy_above_hull_meV_per_atom": 7, "magnetic_order": "none"}, "notes_on_the_results": {"notes": ["Charges from +1 to −1 were calculated, in a supercell of 48 atoms whose images lie 10.6 Å apart. There, at one mean-value k-point, away from Γ, VASP relaxed twelve defect structures with PBEsol, and then, with r²SCAN+rVV10, the best at each charge that the defect held. A relaxation stops, often at its first step in the second functional, once it is predicted to gain under 4 meV more in the first or 8 meV in the second, and that gain is counted. One that runs out of steps may have up to 50 meV left. The size correction (after Kumagai and Oba) uses a static permittivity of 13.6 to 15.5 by axis, from our DFT code's perturbation theory with r²SCAN. That functional gives this crystal a direct gap of only 0.54 eV, so the permittivity is a rough one, from a coarse k-mesh that avoids the points of high symmetry. Of three sites it is on the one that is lowest at a charge of −1, by 0.01 and 0.15 eV in PBEsol. Its other charges were started only there, and on another site its levels may differ.", "VASP then ran DD-RSH-CAM on two of the defect's structures and on the perfect cell, with the atoms held. Those are the states that were stable in r²SCAN or might become so, and the hybrid hasn't tested any other charge. The valence-band top is the perfect cell's highest level, moved by r²SCAN's step from its k-point to the true top, and the gap of 1.3 eV is DD-RSH-CAM's by our DFT code. These values leave out spin–orbit coupling, which narrows the ground state's gap by 0.19 eV. DD-RSH-CAM's share of exact exchange falls from 100% at short range to 9% at long range, which is the inverse of the crystal's electronic permittivity, and is half way between at 0.4 Å. In our tests DD-RSH-CAM gives Cu₂O its measured gap, but makes those of CuCl, CuBr and CuI 0.5 to 0.8 eV too wide.", "As the Fermi level rises through the gap, the defect's charge goes from 0 to −1. (0/−1) is shallow: no deeper state of its hole was found, and a hydrogen-like model with a calculated band mass of 0.52 free-electron masses binds it by roughly 0.033 eV. No positive state was found to be stable in the gap.", "Counting from the valence-band top, the study from r²SCAN+rVV10's energies, in HSE06's gap of 1.0 eV, has (0/−1) shallow, about 0.033 eV from the valence-band top by a hydrogen-like model.", "At a charge of −1, it has 1 Al at 1.83 Å, 1 Cu at 1.94 Å and 2 Hg at 2.25 Å, where Te had 1 Cu at 2.57 Å, 1 Al at 2.62 Å and 2 Hg at 2.82 Å, and lies 0.3 Å off the site, and one Cu atom has moved 0.8 Å towards the defect's site.", "In DD-RSH-CAM some of the charge is in a band at a charge of 0, so that state is left out.", "At a charge of −1, DD-RSH-CAM leaves a force of 0.9 eV/Å, net of any in the perfect cell, on an atom, so that state might gain up to some tenths of an eV by relaxing.", "These further numbers aren't settled. A state at a charge of 0 isn't counted, since some of the charge is in a band. If it is counted, then by DD-RSH-CAM's own states, at 0 and −1, (0/−1) lies 0.04 eV above the valence-band top. The energy of so spread a hole depends on the cell. At its one k-point, the perfect crystal's highest filled level lies 0.17 eV below the valence-band top, and the hole gains up to 0.15 eV by exchange with itself."]}, "run_times": {"this_property": ["Our DFT code, r²SCAN DFPT permittivity and Born charges with their ground state (16 atoms, 96 k-points, further k-points of its own for the field's response): 2.9 min on 16 vCPUs (AMD EPYC).", "Our DFT code, RPA@r²SCAN dielectric matrix at one q-point with its ground state (16 atoms, 2 k-points, 2,043 empty bands, 150 eV screening cutoff): 53 s on 16 vCPUs (AMD EPYC).", "Our DFT code, DD-RSH-CAM single point (16 atoms, 36 k-points): 4.4 min on 32 vCPUs (Intel Xeon).", "Our DFT code, DD-RSH-CAM's screened stand-in single point with band energies (16 atoms, 36 k-points, bands at 1 k-point): 3.9 min on 32 vCPUs (Intel Xeon).", "Our DFT code, r²SCAN single point, 2 runs (16 atoms): 10 s (24 k-points) and 51 s (96 k-points) on 4 vCPUs.", "Our DFT code, r²SCAN single point with band energies, 2 runs (16 atoms): 12 s (54 k-points, bands at 4 k-points) and 19 s (48 k-points, bands at 74 k-points) on 16 vCPUs (Intel Xeon).", "Our DFT code, r²SCAN single point with band energies (16 atoms, 48 k-points, bands at 4 k-points): 52 s on 4 vCPUs (Intel Xeon Platinum 8488C).", "Our DFT code, HSE06 single point with band energies (16 atoms, 36 k-points, bands at 1 k-point): 3.7 min on 32 vCPUs (Intel Xeon).", "Our DFT code, HSE06 single point (16 atoms, 36 k-points): 1.9 min on 32 vCPUs (Intel Xeon).", "Our DFT code, r²SCAN DFPT permittivity and Born charges with their ground state (16 atoms, 3×3×3 k-mesh): 8.8 min on 16 vCPUs (AMD EPYC).", "Our DFT code, r²SCAN DFPT Γ-point phonons with their ground state (16 atoms, 3×3×3 k-mesh): 1.7 h on 16 vCPUs (AMD EPYC).", "pydefect, finite-size charge corrections, 12 runs: 2 to 4 s each on 4 vCPUs, summing to 34 s.", "Its runs, timed or not, include those on the perfect crystal, and the semilocal search for the defect's structures."]}}